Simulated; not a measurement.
{"material": "amorphous SiO₂/largely crystalline HfO₂ with an oxide layer of 50% Ba and 50% Bi", "family": "dipole layers between amorphous silica and largely crystalline hafnia", "design": {"dopant": "Ba", "codopant": "Bi", "share": 50}, "added_cations_1e14_per_cm2": {"Ba": 3.63, "Bi": 3.63}, "method": "Learned potentials made this structure. NEP89 quenched the two films, and PET-MAD relaxed them, and then, with every mass set to 25 u, melted the middle of the stack at 5000 K, held it at 3200 K for 4.5 ps, cooled it to 1400 K in 9 ps and then to 100 K, and relaxed it. r²SCAN at 500 eV (PAW, Γ point, dipole correction) then relaxed it for up to 12 steps, towards 0.12 eV/Å. Atoms tagged 0 stayed where the potentials put them, and those tagged 2 moved as one body. The undoped stacks' and crystalline oxides' values were calculated beforehand in the DFT code, with the same PAW files. A threshold shift is the vacuum step of a blank, which is the same stack with a layer of HfO₂, less this stack's.", "check_against_measurements": "This method missed its check: for six elements, differences between mean shifts were 0.32 V off, where 0.25 was allowed and predicting no change gives 0.44. That supports a large change's direction, and not its size. The other quantities are unchecked. No measured shift was compared for Ba. No measured shift was compared for Bi.", "limits": "There is no silicon channel, gate metal or fixed charge, and the layer was put at the interface by hand. The potentials have no explicit long-range electrostatics. PET-MAD's energies favour large dipoles more than r²SCAN's do, so it probably exaggerates differences between layers. The slab's free faces can set its gap. The melt's height is fixed by an assumed volume for each oxide, which the added thickness mostly repeats.", "note": "This is one small glass. Its step scatters from glass to glass by 0.6 to 1.2 V, depending on the layer, so only the mean of many is a prediction. A state's shares are as the DFT code divides it among the atoms, and another division would give other shares.", "zero_of_the_shifts": "The blank only adds HfO₂ to HfO₂, which should shift nothing, yet its vacuum step lies 0.26 ± 0.05 V from that of the stack with no layer, for an unknown cause. So the zero of these shifts is unsure by about that much, and those from the blank were mostly more negative than the measured ones.", "threshold_shift_of_all_cells_V": {"mean": -1.156, "standard_error": 0.077, "cells": 127, "mean_from_the_stack_with_no_layer": -0.893}, "r2SCAN": {"vacuum_step_hafnia_less_silica_eV": -0.153, "slab_gap_eV": 3.052, "highest_filled_state_shares": {"Si": 0.0, "O": 0.95, "Hf": 0.05, "Bi": 0.0, "Ba": 0.0}, "lowest_empty_state_shares": {"Si": 0.02, "O": 0.38, "Hf": 0.01, "Bi": 0.53, "Ba": 0.06}, "threshold_shift_V": -0.698, "largest_force_left_eV_per_angstrom": 0.098, "dopants": {"Ba": {"effective_coordination_number": 5.37, "oxygen_bond_angstrom": 2.647, "share_of_its_oxygens_on_Si": 0.24, "share_of_its_oxygens_on_Hf": 0.76}, "Bi": {"effective_coordination_number": 3.27, "oxygen_bond_angstrom": 2.109, "share_of_its_oxygens_on_Si": 0.15, "share_of_its_oxygens_on_Hf": 0.77}}, "Si_O_Si_bridges": 46, "oxygens_on_one_Si": 4, "O_O_bonds": 0}, "structure_from_the_learned_potentials": {"cell_angstrom": [10.5, 10.5, 30.0], "elements": "Si O Si O O O O O O Si O O O O Si Si O Si O Si O O O O Si O Si Si O O Si O O Si Si Si O O O Si O Si O O O Si Si Si Si O O O O O O O O O O O Si Si O O Si O O Si O O O O O O O Hf Hf O O Hf O O O Hf O O Hf O Hf O O Hf O Hf O O Hf Hf O O Hf O O Hf O O O O Hf Hf Hf O O O O O Hf O Hf O O O O O O O O Hf Hf O O O Hf Hf Hf O O O O O O Hf Hf O O Bi Bi O O O O Bi Ba O Bi Ba Ba Ba O O O O", "tags": "000101000011010100011110011110011111011001010010000110010001110111100011112121111121212121212111112212112121222211122122222112111221221212221222111111111111111111", "positions_angstrom": [[9.522, 5.212, 6.562], [1.116, 10.161, 7.772], [8.882, 2.516, 6.555], [1.543, 9.972, 11.815], [2.77, 6.05, 5.729], [8.279, 2.96, 12.598], [8.828, 3.955, 5.778], [6.67, 3.954, 9.128], [2.35, 8.626, 5.847], [1.227, 9.735, 6.182], [0.663, 7.66, 12.862], [9.291, 5.395, 12.639], [7.623, 1.512, 6.288], [4.55, 8.366, 10.141], [9.323, 7.994, 6.501], [3.375, 4.433, 9.301], [2.025, 3.406, 5.467], [4.542, 7.228, 9.012], [2.175, 1.933, 7.518], [2.72, 0.399, 11.211], [8.348, 0.982, 10.825], [0.796, 1.824, 9.727], [2.514, 1.945, 11.673], [5.944, 7.46, 8.194], [6.15, 8.318, 6.814], [4.108, 10.32, 11.859], [8.721, 5.819, 11.192], [10.323, 8.034, 9.556], [2.846, 0.302, 9.605], [8.635, 5.38, 7.929], [1.447, 2.0, 6.06], [7.333, 9.068, 10.55], [6.153, 2.273, 11.108], [7.179, 8.06, 11.816], [9.621, 3.788, 13.021], [1.353, 2.862, 10.887], [1.71, 0.561, 5.339], [4.26, 3.12, 9.594], [8.251, 8.326, 12.971], [3.375, 7.465, 6.298], [9.518, 6.581, 5.719], [7.452, 1.707, 11.996], [7.717, 8.217, 6.394], [4.226, 5.775, 9.681], [3.365, 7.484, 7.923], [2.111, 4.739, 6.443], [1.592, 8.335, 11.771], [8.258, 4.146, 8.904], [6.875, 0.624, 7.454], [3.033, 4.495, 7.738], [9.944, 7.774, 8.008], [6.854, 0.832, 13.172], [0.288, 3.287, 11.969], [5.924, 9.937, 6.906], [8.842, 2.826, 8.153], [9.836, 9.522, 9.955], [4.935, 7.755, 5.842], [0.576, 4.932, 6.941], [10.242, 9.147, 5.813], [1.327, 7.921, 10.202], [8.362, 10.167, 9.901], [5.798, 2.673, 9.576], [5.98, 1.523, 8.446], [9.544, 6.945, 10.433], [4.4, 8.705, 11.697], [8.852, 4.451, 10.348], [7.237, 6.484, 11.357], [1.67, 0.915, 8.67], [10.326, 1.927, 6.183], [8.086, 10.448, 8.299], [2.048, 4.178, 10.22], [3.102, 7.922, 12.248], [5.014, 3.666, 20.711], [4.8, 8.826, 20.58], [1.497, 4.658, 24.656], [3.45, 3.672, 16.515], [8.503, 6.103, 23.126], [2.57, 2.327, 15.479], [7.205, 9.381, 19.918], [10.426, 7.522, 20.512], [8.527, 6.78, 20.825], [1.498, 6.238, 21.0], [6.746, 2.267, 22.65], [10.189, 2.572, 20.438], [1.491, 2.214, 24.593], [5.06, 2.263, 16.533], [3.246, 3.51, 24.232], [1.525, 8.84, 20.988], [6.747, 3.517, 24.236], [0.373, 6.593, 18.732], [5.0, 9.908, 24.653], [3.307, 2.484, 20.493], [10.244, 7.51, 22.635], [1.402, 10.288, 19.562], [8.545, 1.137, 20.928], [9.788, 9.65, 14.88], [8.566, 10.455, 19.002], [6.819, 2.696, 17.066], [6.75, 10.237, 22.839], [8.503, 9.915, 24.65], [6.86, 2.624, 20.489], [3.25, 4.981, 22.841], [6.552, 3.9, 18.73], [3.148, 7.672, 20.519], [10.247, 10.236, 22.829], [4.938, 6.329, 21.014], [3.245, 2.26, 22.645], [4.652, 5.498, 17.047], [5.001, 0.851, 23.13], [10.25, 8.764, 24.219], [1.498, 0.848, 23.118], [10.239, 2.264, 22.639], [1.452, 1.103, 21.058], [1.569, 3.572, 20.634], [10.108, 9.143, 19.379], [8.499, 2.222, 24.602], [5.001, 6.099, 23.129], [10.386, 3.759, 18.722], [3.252, 8.762, 24.223], [6.761, 7.515, 22.644], [3.254, 7.508, 22.64], [3.252, 10.233, 22.832], [4.994, 4.66, 24.661], [10.377, 1.118, 18.894], [5.072, 1.123, 20.857], [1.5, 7.467, 24.588], [3.396, 3.691, 18.708], [1.528, 4.896, 19.049], [6.608, 7.654, 20.559], [8.51, 7.471, 24.601], [6.75, 4.988, 22.847], [7.084, 1.457, 18.744], [8.498, 0.855, 23.124], [1.5, 6.094, 23.122], [4.974, 5.166, 19.223], [4.993, 2.217, 24.606], [8.513, 3.698, 20.629], [5.006, 7.468, 24.599], [8.5, 4.665, 24.657], [10.249, 4.981, 22.836], [3.051, 1.023, 19.087], [6.756, 8.765, 24.229], [10.246, 3.511, 24.228], [1.501, 9.908, 24.643], [8.171, 9.63, 17.279], [9.704, 7.658, 14.273], [7.749, 10.196, 15.289], [10.046, 3.758, 14.512], [1.815, 4.829, 16.964], [7.252, 4.439, 16.09], [6.353, 6.656, 18.882], [5.812, 5.697, 15.333], [2.421, 7.284, 16.848], [2.789, 8.948, 18.753], [4.94, 10.336, 19.109], [8.569, 5.539, 18.252], [0.213, 2.277, 16.298], [4.466, 1.96, 13.744], [4.39, 4.348, 14.715], [3.206, 6.288, 19.048], [5.715, 8.285, 12.508], [8.107, 1.621, 15.989]]}, "structure_after_r2SCAN": {"cell_angstrom": [10.5, 10.5, 30.0], "elements": "Si O Si O O O O O O Si O O O O Si Si O Si O Si O O O O Si O Si Si O O Si O O Si Si Si O O O Si O Si O O O Si Si Si Si O O O O O O O O O O O Si Si O O Si O O Si O O O O O O O Hf Hf O O Hf O O O Hf O O Hf O Hf O O Hf O Hf O O Hf Hf O O Hf O O Hf O O O O Hf Hf Hf O O O O O Hf O Hf O O O O O O O O Hf Hf O O O Hf Hf Hf O O O O O O Hf Hf O O Bi Bi O O O O Bi Ba O Bi Ba Ba Ba O O O O", "tags": "000101000011010100011110011110011111011001010010000110010001110111100011112121111121212121212111112212112121222211122122222112111221221212221222111111111111111111", "positions_angstrom": [[9.522, 5.212, 6.562], [1.116, 10.161, 7.772], [8.882, 2.516, 6.555], [1.57, 9.942, 11.807], [2.77, 6.05, 5.729], [8.317, 2.943, 12.635], [8.828, 3.955, 5.778], [6.67, 3.954, 9.128], [2.35, 8.626, 5.847], [1.227, 9.735, 6.182], [0.68, 7.594, 12.792], [9.28, 5.377, 12.633], [7.623, 1.512, 6.288], [4.572, 8.38, 10.12], [9.323, 7.994, 6.501], [3.386, 4.427, 9.303], [2.025, 3.406, 5.467], [4.542, 7.228, 9.012], [2.175, 1.933, 7.518], [2.733, 0.39, 11.211], [8.387, 0.999, 10.806], [0.798, 1.826, 9.718], [2.515, 1.931, 11.676], [5.944, 7.46, 8.194], [6.15, 8.318, 6.814], [4.129, 10.315, 11.84], [8.716, 5.814, 11.185], [10.332, 8.026, 9.557], [2.85, 0.307, 9.601], [8.635, 5.38, 7.929], [1.447, 2.0, 6.06], [7.373, 9.075, 10.577], [6.194, 2.266, 11.111], [7.208, 8.059, 11.843], [9.663, 3.781, 13.031], [1.367, 2.853, 10.882], [1.71, 0.561, 5.339], [4.275, 3.119, 9.596], [8.278, 8.257, 13.01], [3.375, 7.465, 6.298], [9.518, 6.581, 5.719], [7.497, 1.692, 12.004], [7.717, 8.217, 6.394], [4.228, 5.777, 9.678], [3.365, 7.484, 7.923], [2.111, 4.739, 6.443], [1.62, 8.304, 11.743], [8.258, 4.146, 8.904], [6.875, 0.624, 7.454], [3.033, 4.495, 7.738], [9.944, 7.774, 8.008], [6.922, 0.789, 13.164], [0.292, 3.292, 11.942], [5.924, 9.937, 6.906], [8.842, 2.826, 8.153], [9.86, 9.52, 9.948], [4.935, 7.755, 5.842], [0.576, 4.932, 6.941], [10.242, 9.147, 5.813], [1.347, 7.909, 10.167], [8.386, 10.17, 9.905], [5.812, 2.668, 9.588], [5.98, 1.523, 8.446], [9.555, 6.93, 10.424], [4.428, 8.703, 11.68], [8.853, 4.445, 10.344], [7.241, 6.49, 11.343], [1.67, 0.915, 8.67], [10.326, 1.927, 6.183], [8.086, 10.448, 8.299], [2.062, 4.17, 10.216], [3.135, 7.897, 12.206], [5.354, 3.539, 20.829], [5.15, 8.705, 20.688], [1.847, 4.516, 24.758], [3.768, 3.532, 16.65], [8.852, 5.961, 23.228], [2.822, 2.209, 15.63], [7.558, 9.245, 20.008], [10.772, 7.406, 20.62], [8.872, 6.657, 20.907], [1.842, 6.109, 21.094], [7.095, 2.125, 22.752], [10.537, 2.425, 20.552], [1.84, 2.072, 24.695], [5.38, 2.119, 16.621], [3.596, 3.368, 24.334], [1.868, 8.719, 21.082], [7.097, 3.375, 24.338], [0.72, 6.47, 18.843], [5.35, 9.767, 24.754], [3.657, 2.349, 20.611], [10.594, 7.368, 22.737], [1.74, 10.161, 19.652], [8.9, 0.991, 21.006], [9.955, 9.457, 14.899], [8.914, 10.326, 19.095], [7.123, 2.567, 17.177], [7.1, 10.095, 22.941], [8.853, 9.773, 24.752], [7.201, 2.49, 20.602], [3.6, 4.839, 22.942], [6.885, 3.76, 18.834], [3.495, 7.548, 20.626], [10.597, 10.094, 22.931], [5.288, 6.203, 21.112], [3.595, 2.118, 22.746], [4.963, 5.362, 17.149], [5.35, 0.71, 23.232], [10.6, 8.622, 24.32], [1.848, 0.706, 23.22], [10.589, 2.122, 22.741], [1.774, 0.965, 21.15], [1.926, 3.436, 20.761], [10.438, 9.015, 19.474], [8.848, 2.08, 24.704], [5.35, 5.958, 23.231], [10.724, 3.656, 18.863], [3.602, 8.62, 24.324], [7.11, 7.373, 22.746], [3.604, 7.366, 22.742], [3.602, 10.091, 22.934], [5.344, 4.519, 24.762], [10.72, 1.001, 18.963], [5.439, 0.989, 20.951], [1.85, 7.325, 24.69], [3.736, 3.552, 18.823], [1.874, 4.768, 19.203], [6.959, 7.522, 20.668], [8.86, 7.329, 24.703], [7.099, 4.846, 22.949], [7.418, 1.321, 18.837], [8.848, 0.714, 23.226], [1.849, 5.953, 23.224], [5.317, 5.04, 19.339], [5.343, 2.076, 24.708], [8.851, 3.555, 20.745], [5.355, 7.326, 24.701], [8.849, 4.523, 24.759], [10.599, 4.84, 22.938], [3.416, 0.877, 19.214], [7.105, 8.623, 24.33], [10.596, 3.369, 24.33], [1.851, 9.767, 24.745], [8.449, 9.498, 17.358], [9.764, 7.498, 14.248], [8.005, 10.116, 15.424], [10.178, 3.803, 14.496], [2.134, 4.673, 17.088], [7.565, 4.314, 16.213], [6.687, 6.527, 18.982], [6.118, 5.547, 15.44], [2.679, 7.165, 16.999], [3.122, 8.803, 18.855], [5.308, 10.204, 19.216], [8.895, 5.416, 18.388], [0.455, 2.423, 16.393], [4.587, 1.86, 13.807], [4.686, 4.207, 14.824], [3.55, 6.151, 19.16], [5.732, 8.294, 12.501], [8.457, 1.517, 16.108]]}, "run_times": ["melt and quench of 2 cells with the learned potential PET-MAD, 64 runs (162 atoms): 2,281 to 5,493 s each on 4 vCPUs (AMD EPYC, Intel Xeon).", "r²SCAN relaxation, 128 runs (162 atoms): 98 to 1,058 s each on 16 vCPUs (AMD EPYC, Intel Xeon).", "HSE06 single point, 4 runs (162 atoms): 398 to 1,083 s each on 16 vCPUs (AMD EPYC, Intel Xeon)."]}